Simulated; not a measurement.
{"formula": "Rh2PtGe", "space_group": "Cmcm", "property": "Bader charges", "method": {"name": "r²SCAN, with Bader's analysis of the density", "program": "our DFT code", "known_error": "In our tests on over 100 crystals, our DFT code's and VASP's mean charges of an element differed by 0.01 e in the median, and by about 0.3 e at most, in perchlorates, where our DFT code's match a calculation with all the electrons."}, "notes": ["A Bader charge is not an oxidation state: in a salt it's usually smaller, and in an alloy it also counts how the atoms share the space.", "Our own script averages the atoms' charges, and gives any maximum of the density on a bond between two like atoms of a non-metal or metalloid to those atoms.", "Electrons between the atoms, as in an electride, count as an atom's unless the density has a maximum there.", "The values leave out spin–orbit coupling.", "The remaining notes are on the crystal's structure and ground state.", "The magnetic orders were compared without spin–orbit coupling, which is strong on Rh, and can change which is lowest."], "caution": "The crystal's structure or ground state is in some doubt; see the notes after the results.", "structure": {"cell": {"a": 2.862, "b": 10.93, "c": 7.364}, "sites": [["Rh", "8f", 0, 0.1352, 0.0525], ["Pt", "4c", 0, 0.4682, 0.25], ["Ge", "4c", 0, 0.7664, 0.25]], "relaxed_in": "r²SCAN", "starting_structure": "a calculated one from the Alexandria database"}, "values": {"mean_charges_e": {"Rh": -0.11, "Pt": -0.37, "Ge": 0.6}, "mean_basin_volumes_Å3": {"Rh": 14.7, "Pt": 17.0, "Ge": 11.1}}, "ground_state": {"method": "r²SCAN", "program": "our DFT code", "energy_above_hull_meV_per_atom": 98, "magnetic_order": "ferromagnetic"}, "notes_on_the_results": {"notes": ["The remaining notes are on the crystal's structure and ground state.", "DFT often gives a metal weak moments that the real one lacks, so this one's may not be real."]}, "run_times": {"this_property": ["Our DFT code, r²SCAN single point with Bader charges (8 atoms, 864 k-points, spin-polarised): 28 s on 16 vCPUs (AMD EPYC)."]}}